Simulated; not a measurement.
{"formula": "Mn2NiPd6", "space_group": "Fmmm", "property": "plasma frequency and Fermi velocity", "method": {"name": "r²SCAN", "program": "The DFT code and BoltzTraP2 26.3.1", "known_error": "In our tests on 28 metals, its plasma frequencies missed the measured ones by 13% in the median and were mostly too high, most of all in the magnets Fe and FeSn, at 1.7 and 2.6 times the measured."}, "notes": ["BoltzTraP2 interpolated the bands from 6552 irreducible k-points. The sums over the Fermi surface are at 300 K, without spin–orbit coupling. The plasma frequency is Drude's, unscreened. All electrons are taken to have one mean free path λ, which isn't calculated. Correlations that make electrons heavier are left out.", "These are the figures of the magnetic order that is given, and can change much with that order.", "The remaining notes are on the crystal's structure and ground state.", "r²SCAN can give a metal moments that are too large, or that the real one lacks, and can choose the wrong order."], "caution": "The crystal's structure or ground state is in some doubt; see the notes after the results.", "values": {"plasma_frequency_eV": 3.57, "rms_fermi_velocity_1e5_m_per_s": 3.13, "resistivity_times_mean_free_path_1e-16_ohm_m2": 14.6, "lowest_plasma_frequency_eV": 3.17, "highest_plasma_frequency_eV": 3.89, "resistivity_times_mean_free_path_along_best_axis_1e-16_ohm_m2": 12.2, "resistivity_times_mean_free_path_along_worst_axis_1e-16_ohm_m2": 17.9}, "structure": {"cell": {"a": 3.909, "b": 11.243, "c": 11.77}, "sites": [["Mn", "8i", 0, 0, 0.3387], ["Ni", "4a", 0, 0, 0], ["Pd", "8h", 0, 0.3392, 0], ["Pd", "16m", 0, 0.1595, 0.1664]], "relaxed_in": "r²SCAN", "starting_structure": "a calculated one from the Alexandria database"}, "ground_state": {"method": "r²SCAN", "program": "dft", "energy_above_hull_meV_per_atom": 34, "magnetic_order": "antiferromagnetic", "kind_of_order_is_decided_in_this_method": false}, "notes_on_the_results": {"notes": ["The plasma frequency is 3.89 eV along c, 3.60 along a and 3.17 along b, with a root mean square of 3.57. On their own k-mesh, these sums have 0.71 states per eV and atom at the Fermi level.", "The resistivity times λ is 12.2 × 10⁻¹⁶ Ω m² along c, 14.7 along a and 17.9 along b, with a harmonic mean of 14.6.", "The remaining notes are on the crystal's structure and ground state.", "The magnetic order is undecided, since the lowest states are too close to rank with confidence."]}, "run_times": {"this_property": ["r²SCAN single point with band energies, 53 runs (18 atoms, 324 k-points, spin-polarised): from 47 s (bands at 60 k-points) to 1.9 min (bands at 250 k-points) on 16 vCPUs, summing to 69 min.", "BoltzTraP2, band interpolation and Boltzmann transport, 5 runs (18 atoms, 22 bands): from 5 s (60 irreducible k-points) to 55 s (2,500 irreducible k-points) on 4 vCPUs (AMD EPYC), summing to 88 s.", "BoltzTraP2, band interpolation and Boltzmann transport (18 atoms, 22 bands, 6,552 irreducible k-points): 2.8 min on 32 vCPUs (AMD EPYC).", "Together these used 20 vCPU-hours."]}}